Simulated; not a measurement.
{"formula": "MgRh2PtB", "space_group": "P4/mmm", "property": "electric field gradients and quadrupole couplings", "method": {"name": "r²SCAN", "program": "dft", "known_error": "These runs use the DFT code's usual PAW data, as the ground state did."}, "notes": ["The gradients are for atoms at rest. Vzz is the tensor's principal value of largest size. A coupling is the size of eQVzz/h, for the isotope's tabulated quadrupole moment Q (Stone, IAEA, INDC(NDS)-0833, 2021).", "Spin–orbit coupling is left out, which can move the gradients at and beside Pt. In our tests it moved some heavy elements' by next to nothing, and Bi's in Bi₂Se₃ by over half.", "We haven't compared a gradient at Pt with measurement, so the known error doesn't cover it.", "The gradients are those of the magnetic state, whose order, uneven filling of the orbitals or slight distortion can give a site a gradient or an asymmetry that the structure's symmetry forbids. Where it makes a site's atoms differ, the largest is given. An NQR line leaves out the hyperfine field of that order, which would split it."], "caution": "Some of these results are doubtful; see the notes after them.", "values": {"sites": {"Mg": {"Vzz_1e21_V_per_m2": -0.1, "asymmetry": 0.0, "isotope": "25Mg", "quadrupole_coupling_size_MHz": 0.485, "highest_NQR_line_MHz": 0.145}, "Rh": {"Vzz_1e21_V_per_m2": 3.5, "asymmetry": 0.57}, "Pt": {"Vzz_1e21_V_per_m2": -19.9, "asymmetry": 0.0, "Vzz_axis": "along c (towards a neighbouring B)"}, "B": {"Vzz_1e21_V_per_m2": 0.01}}}, "structure": {"cell": {"a": 4.094, "c": 4.108}, "sites": [["Mg", "1a", 0, 0, 0], ["Rh", "2e", 0, 0.5, 0.5], ["Pt", "1c", 0.5, 0.5, 0], ["B", "1d", 0.5, 0.5, 0.5]], "relaxed_in": "r²SCAN", "starting_structure": "a calculated one from the Alexandria database"}, "ground_state": {"method": "r²SCAN", "program": "dft", "energy_above_hull_meV_per_atom": 55, "magnetic_order": "ferromagnetic", "kind_of_order_is_decided_in_this_method": false}, "notes_on_the_results": {"notes": ["By Löwdin's projections in the DFT code, Pt's d orbitals hold 8.96 electrons, and dxy + dx²−y² − (dxz + dyz)/2 − dz² is +0.39, with z along the axis of Vzz. These counts move charge from anions to cations, so they compare only between sites with like neighbours, and to about 0.03 electron. A positive imbalance makes Vzz more positive, but uneven p orbitals, which aren't counted, often outweigh it.", "The gradient at Pt is what is left of large parts that cancel.", "At Mg, Rh and B, a coarser mesh of k-points may change the gradient by up to a quarter, or by 0.04 × 10²¹ V/m² where it is small.", "At B the asymmetry comes out as 0.00, and 11B's coupling and highest NQR line as 0.0051 and 0.0026 MHz. Only Vzz is given as a value, and it shows only that the gradient is near zero, since in a metal so small a one may be mostly the k-mesh's noise.", "The remaining notes are on the crystal's structure and ground state.", "The magnetic order is undecided, since the lowest states are too close to rank with confidence. DFT often gives a metal weak moments that the real one lacks, so this one's may not be real."]}, "run_times": {"this_property": ["r²SCAN single point with electric field gradients (5 atoms, 5,488 k-points, spin-polarised): 2.2 min on 4 vCPUs (Intel Xeon).", "r²SCAN single point with electric field gradients on a coarser k-mesh as a check (5 atoms, 2,662 k-points, spin-polarised): 95 s on 4 vCPUs (Intel Xeon).", "r²SCAN single point (5 atoms, 1,296 k-points, spin-polarised): 64 s on 4 vCPUs (AMD EPYC).", "Together these used 20 vCPU-minutes."]}}